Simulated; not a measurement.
{"step": "Si–H + H on an anion → bare Si + H₂, in a cell of charge +1", "site": "a dangling bond on Si, backed by three O", "place": "4.6 Å into the amorphous SiO₂ from interface 1, the Si face, (0001), of 4H-SiC under SiO₂", "stack": "SiO₂ on the polar faces of 4H-SiC", "series": ["the step X–H + H on an anion → bare X + H₂, in a cell of charge +1 (X is the site's own atom), at the dangling bonds in a stack of SiO₂ on the polar faces of 4H-SiC"], "model": "The clean cell has 282 atoms and is 11.1 × 11.1 Å in the plane. It repeats 15 Å of 4H-SiC and 11 Å of amorphous SiO₂, with no vacuum. In the plane the 4H-SiC has r²SCAN's lattice constant (a = 3.078 Å). The film is one small, fully bonded network of about 2.2 g/cm³, which stands in for the glass. Interface 1 has 11 Si–O bonds to the film, with one C adatom on three Si. Interface 2 has eight C–Si and three C–O bonds to the film. The cell is one of 48 networks that were annealed by switching bonds under a model of springs, with eight H atoms on chosen sorts of site. The learned potential PET-MAD relaxed the lowest, and r²SCAN chose among eight for a low energy, a clean gap, a small field in the channel and a usual density. The cell was aged until 47 anneals and pushes with PET-MAD proposed nothing that r²SCAN put 0.01 eV lower. r²SCAN then relaxed its atoms and its period. A real interface has many local structures, and this is only one.", "method": "Plane-wave PAW DFT in our DFT code, with waves that fade out about a cutoff of 510 eV and end at 561, the one k-point (¼, ¼, ¼) and 0.01 eV of Gaussian smearing. A model of springs sketched routes for this step, with its possible partners and the sides from which they meet. PET-MAD and another learned potential followed those, and proposed 7 routes. The meta-GGA r²SCAN took a single point at each one's top, and relaxed the ends of each, with all atoms free in a fixed lattice. It ran a climbing-image nudged elastic band of five inner images on 2 of them, and the one with about the lowest top is given, with a preference for the named bonds and for low ends. The screened hybrid HSE06 then relaxed that route's ends and band again. The values in the double range-separated hybrid HISS are single points on HSE06's structures. A charge's periodic images are removed by this study's own solution of Komsa and Pasquarello's model for layered dielectrics. A band edge is the bulk's in the same functional, lined up by the potential in its layer. Every functional's start, top and end were solved with a search for lower electronic states. This is one step at one site of one model, and another mechanism can be lower. The energies have no vibrations, tunnelling or temperature.", "known_errors": "Against 10 measured activation energies of H₂'s reaction with dangling bonds and of the H's loss, with zero-point terms, HSE06 was 0.35 eV off on average (16% of their size). That missed our marks, but beat predicting no change between like cases. The others' mean misses were: HISS 0.36 eV (17%), r²SCAN 0.39 eV (18%). At the Si and Ge of a channel, its barriers counted from H₂ in the gas were on average 0.33 eV too low (21%), and its energies to free an H atom 0.48 eV too high (18%). Some of the measured barriers count from H₂ dissolved in the oxide, which could move that first error by 0.1 eV (6%) either way. Those are all in Si, SiGe, SiC or SiO₂, and no other material's, passivant's or step's energy was checked. This stack's HSE06 barrier for holes from 4H-SiC into amorphous SiO₂, at its (0001) face, is 0.64 eV (23%) under the median of 4 laboratories' measurements, which span 1.1 eV. This stack's HSE06 barrier for electrons from the valence edge of 4H-SiC into amorphous SiO₂, at its (0001) face, is 0.72 eV (12%) under one laboratory's measurement. In 162 cases drawn at random, a wider search from another seed found a top over 0.1 eV lower in r²SCAN for 11, by up to 1.05 eV (65% of its barrier). In 124 cases, VASP's r²SCAN barrier on the same structures differed by 0.01 eV on average (0.9%). A site alone was relaxed once from the clean stack's structure, with no search for lower forms. ", "notes": ["In HSE06 and r²SCAN the step between the relaxed ends differs from its name, as Si188–O244 also forms."], "conventions": "The reaction energy is the end's less the start's. Each is this route's own local minimum, with the reactants or the products side by side, and their lowest form can lie well under it. Atoms keep their numbers in the clean stack, but for added ones and the site's own H, which follow those, and z runs across the layers. Each near atom is given in one periodic image, so a bond may cross the cell's edge. An IAO charge is an atom's charge in our DFT code's intrinsic atomic orbitals. This thin cell's gap is wider than the bulk's, so it can hold a carrier on atoms that it would leave in a thick layer.", "bonds_in_HSE06": {"broken": ["Si188–H283", "O235–H284"], "formed": ["Si188–O244", "H283–H284"]}, "barrier_eV": {"HSE06": 1.21, "HISS": 1.28, "r²SCAN": 1.13}, "reverse_barrier_eV": {"HSE06": 0.74, "HISS": 0.81, "r²SCAN": 0.65}, "reaction_energy_eV": {"HSE06": 0.46, "HISS": 0.47, "r²SCAN": 0.48}, "eV over the neutral dangling bond alone, H₂ in the gas and a hole at the valence edge of 4H-SiC": {"start": {"HSE06": -2.53, "HISS": -2.89, "r²SCAN": -2.01}, "top": {"HSE06": -1.32, "HISS": -1.61, "r²SCAN": -0.88}, "end": {"HSE06": -2.07, "HISS": -2.42, "r²SCAN": -1.53}}, "agreement_of_the_functionals": {"spread_of_the_barrier": "0.15 eV, or 12% of HSE06's barrier", "all_give_the_reaction_energy_one_sign": true}, "paths": {"HSE06": {"distance_along_it_angstrom": [0.0, 1.33, 2.43, 3.69, 4.68, 5.75, 6.99], "uncorrected_energy_eV": [0.0, 0.23, 1.18, 0.75, 0.49, 0.45, 0.44], "lengths_angstrom": {"Si188–O244": [3.19, 3.15, 2.91, 2.0, 1.77, 1.76, 1.76], "Si188–H283": [1.46, 1.47, 1.69, 2.24, 2.96, 3.36, 4.03], "O224–H284": [2.74, 2.36, 2.49, 2.47, 3.13, 3.89, 4.4], "O235–H284": [0.98, 0.97, 1.55, 2.44, 2.74, 3.36, 4.05], "H283–H284": [3.35, 2.06, 0.87, 0.75, 0.74, 0.75, 0.74]}}, "r²SCAN": {"distance_along_it_angstrom": [0.0, 1.35, 2.47, 3.65, 4.69, 4.85, 6.05], "uncorrected_energy_eV": [0.0, 0.25, 1.1, 0.85, 0.47, 0.48, 0.46], "lengths_angstrom": {"Si188–O244": [3.19, 3.16, 2.92, 2.22, 1.77, 1.77, 1.76], "Si188–H283": [1.46, 1.47, 1.7, 2.17, 3.0, 3.04, 3.56], "O224–H284": [2.74, 2.36, 2.5, 2.55, 3.18, 3.27, 4.08], "O235–H284": [0.99, 0.97, 1.58, 2.49, 2.68, 2.71, 3.54], "H283–H284": [3.36, 2.07, 0.86, 0.76, 0.74, 0.74, 0.74]}}}, "hydrogen's_vibrations_in_r²SCAN": {"moving_atoms_with_all_others_held": ["H283", "H284"], "harmonic_modes_per_cm": {"start": [560, 827, 849, 1169, 2294, 3301], "top": ["245i", 608, 826, 1020, 1446, 2648], "end": [69, 149, 164, 238, 306, 4404]}, "zero_point_energy_to_add_eV": {"barrier": {"H": -0.152, "D": -0.107}, "reverse_barrier": {"H": 0.076, "D": 0.053}, "reaction_energy": {"H": -0.227, "D": -0.161}}}, "rates": {"about": "Estimates as (kT/h) exp(−barrier/kT), with any zero-point term above, and with no entropy or tunnelling. They are for atoms that already lie as at that end, so the supply of a reactant isn't in them. A barrier under 0.15 eV has none, nor has a path with no top between its ends, or an end that is held or that lies over a dip. The isotope ratio is from the harmonic partition functions of the modes above. An error of 0.1 eV is a factor of 18 at 125 °C, and of 6 at 400 °C.", "forward at 125 °C": {"log10_per_second": {"HSE06": -0.5, "HISS": -1.4, "r²SCAN": 0.5}, "spread_in_decades": 1.9, "rate_over_that_with_D_for_every_moving_H": 3.9}, "forward at 400 °C": {"log10_per_second": {"HSE06": 5.2, "HISS": 4.7, "r²SCAN": 5.8}, "spread_in_decades": 1.1, "rate_over_that_with_D_for_every_moving_H": 2.3}, "reverse at 125 °C": {"log10_per_second": {"HSE06": 2.6, "HISS": 1.7, "r²SCAN": 3.7}, "spread_in_decades": 2.0, "rate_over_that_with_D_for_every_moving_H": 1.5}, "reverse at 400 °C": {"log10_per_second": {"HSE06": 7.0, "HISS": 6.5, "r²SCAN": 7.7}, "spread_in_decades": 1.2, "rate_over_that_with_D_for_every_moving_H": 1.7}}, "electrons_in_HSE06": {"gap of 4H-SiC, eV": 3.13, "start": {"iao_charges": {"H283": -0.16, "H284": 0.44, "Si188": 1.55, "O224": -0.92}}, "top": {"iao_charges": {"H283": -0.07, "H284": 0.25, "Si188": 1.76, "O224": -0.9}, "localised orbitals over the valence edge of 4H-SiC": [{"eV": 3.59, "spin": "both", "filling": 0.0, "largest_shares": {"H284": 0.17, "Si188": 0.15, "H283": 0.14, "O235": 0.05}}]}, "end": {"iao_charges": {"H283": 0.0, "H284": 0.0, "Si188": 1.84, "O224": -0.9}}}, "ends_in_HSE06": {"start": [{"atom": "H283", "bonds_angstrom": {"Si188": 1.462}}, {"atom": "H284", "bonds_angstrom": {"O235": 0.983}}, {"atom": "Si188", "bonds_angstrom": {"H283": 1.462, "O274": 1.607, "O276": 1.614, "O224": 1.667}, "bond_angles_degrees": [106.1, 107.7, 108.0, 110.3, 111.6, 112.9]}, {"atom": "O224", "bonds_angstrom": {"Si205": 1.614, "Si188": 1.667}, "bond_angles_degrees": [119.7]}], "end": [{"atom": "H283", "bonds_angstrom": {"H284": 0.744}}, {"atom": "H284", "bonds_angstrom": {"H283": 0.744}}, {"atom": "Si188", "bonds_angstrom": {"O274": 1.558, "O224": 1.593, "O276": 1.622, "O244": 1.757}, "bond_angles_degrees": [87.4, 101.2, 113.6, 114.0, 117.6, 117.8]}, {"atom": "O224", "bonds_angstrom": {"Si188": 1.593, "Si205": 1.629}, "bond_angles_degrees": [126.6]}]}, "near_atoms_in_HSE06_angstrom": {"start": {"H284": [0.41, 0.99, -1.89], "H283": [0.04, -0.81, 0.92], "O235": [-0.12, 1.43, -1.19], "Si188": [1.1, -1.71, 0.45], "O245": [2.0, 1.36, 0.23], "Si218": [0.86, 2.41, -0.15], "O224": [1.47, -1.43, -1.15], "O248": [-0.9, -2.17, -1.42], "Si220": [-1.78, 1.52, -1.77], "O264": [-2.31, 0.01, -1.7], "O276": [2.44, -1.51, 1.32], "Si205": [0.42, -1.84, -2.3], "O254": [-0.1, 2.76, 1.06], "O274": [0.7, -3.26, 0.6], "O257": [0.06, -0.54, -3.24], "O259": [-2.33, -2.09, 2.06], "O250": [1.3, 3.72, -0.94], "O241": [-1.44, 2.2, -3.18], "O247": [4.16, -0.26, -0.1], "Si203": [3.92, -1.67, 0.69], "O222": [2.19, 1.8, -3.21], "Si199": [-0.23, -4.52, 0.31], "O230": [0.74, -3.11, -3.23], "O244": [3.94, -2.95, -0.3], "H182": [3.94, -2.3, -2.6], "O275": [-2.22, -1.26, 4.7], "O249": [0.31, -0.75, 5.5], "O228": [-0.83, 1.44, 5.46], "O278": [2.69, -4.94, -1.5], "Si200": [3.85, -4.57, -0.43]}, "top, those over 0.1 Å from the start": {"H284": [0.0, 0.0, 0.0], "H283": [0.02, -0.59, 0.64], "O235": [-0.24, 1.26, -0.86], "Si188": [1.19, -1.76, 0.27], "O224": [1.52, -1.5, -1.28], "Si220": [-1.69, 1.48, -1.69], "O276": [2.35, -1.39, 1.28], "Si205": [0.37, -1.86, -2.39], "O254": [0.06, 2.85, 1.19], "O274": [0.53, -3.13, 0.66], "O257": [-0.01, -0.58, -3.29], "O250": [1.14, 3.66, -1.01], "O241": [-1.35, 2.17, -3.11], "O244": [3.81, -2.93, -0.23]}, "end, those over 0.1 Å from the start": {"H284": [0.14, -0.25, 2.64], "H283": [-0.21, 0.36, 2.4], "O235": [-0.26, 1.41, -1.03], "Si188": [1.81, -2.25, 0.1], "Si218": [0.78, 2.3, -0.19], "O224": [1.57, -1.54, -1.3], "O276": [2.4, -1.35, 1.31], "O254": [0.07, 2.77, 1.17], "O274": [0.78, -3.33, 0.55], "O247": [4.25, -0.18, -0.03], "Si203": [3.96, -1.48, 0.85], "O244": [3.44, -2.88, -0.11]}}, "other_routes_in_r²SCAN": ["Its top lies 0.05 eV over the given one's, and in it Si188–O244 also forms."], "run_times": ["r²SCAN relaxation in our DFT code (282 atoms): 48 s on 16 vCPUs (AMD EPYC).", "r²SCAN single point with a search for lower states in our DFT code, 5 runs (281 to 283 atoms): 95 to 136 s each on 16 vCPUs (AMD EPYC).", "sketches of the reaction's routes from a model of springs: 3 s on 2 vCPUs (Intel Xeon).", "searches for saddles and their ends with a learned potential, and not DFT (283 atoms): 37 s on one shared H100.", "r²SCAN single point in our DFT code, 7 runs (283 atoms): 28 to 69 s each on 16 vCPUs (AMD EPYC, Intel Xeon).", "r²SCAN relaxation of a reaction's end in our DFT code, 15 runs (281 to 283 atoms): 52 to 203 s each on 16 vCPUs (AMD EPYC, Intel Xeon).", "search of the reaction's routes with the learned potential PET-MAD (283 atoms): 976 s on 16 vCPUs (AMD EPYC).", "r²SCAN elastic band in our DFT code, 2 runs (283 atoms): 684 to 1,762 s each on 16 vCPUs (AMD EPYC, Intel Xeon).", "HSE06 relaxation in our DFT code (282 atoms): 221 s on 16 vCPUs (AMD EPYC).", "HSE06 single point with a search for lower states in our DFT code, 5 runs (281 to 283 atoms): 28 to 37 s each on one H200.", "HSE06 relaxation of a reaction's end in our DFT code, 3 runs (281 to 283 atoms): 14 to 24 s each on one H200.", "HSE06 elastic band in our DFT code (283 atoms): 117 s on one H200.", "HISS single point with a search for lower states in our DFT code, 5 runs (281 to 283 atoms): 43 to 53 s each on one H200.", "r²SCAN displacements of hydrogen in our DFT code, 3 runs (283 atoms): 229 to 257 s each on 16 vCPUs (AMD EPYC)."]}